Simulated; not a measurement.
{"formula": "Hf2N2Se", "space_group": "P6_3/mmc", "property": "relaxed structure and formation energy", "method": {"name": "r²SCAN", "program": "our DFT code", "known_error": "On compounds other than oxides and halides in our tests, it missed measured formation enthalpies by 0.06 eV per atom and volumes by 1.6% on average. Its competing phases and elements may have used any of our builds. Put on one zero, their energies agreed within 0.13 meV per atom in nine of ten, but about one magnetic run in fifty ended in another state."}, "notes": ["A learned potential took the relaxation's first steps, and DFT finished it. No distortion of lower symmetry was looked for, except any that an order of spins or orbitals brings, so the crystal may be unstable against one.", "The values with spin–orbit coupling rest on a further run, with no atom moved. All the others leave it out.", "The hull is built from a list of measured and predicted phases of these elements, in the same method. Most of those were relaxed by a learned potential and then loosely by DFT, which in a few left the potential's cell as it was.", "In our tests the cohesive energies of 22 transition metals missed by 0.4 eV per atom on average, and a compound carries its elements' errors in proportion.", "The formation energy is relative to hcp Hf, N₂ molecules and trigonal Se."], "structure": {"cell": {"a": 3.616, "c": 13.185}, "sites": [["Hf", "4f", "1/3", "2/3", 0.0981], ["N", "4f", "1/3", "2/3", 0.5659], ["Se", "2b", 0, 0, 0.25]], "relaxed_in": "r²SCAN", "before_relaxation": {"source": "a calculated one from the Open Quantum Materials Database", "space_group": "P6_3/mmc", "cell": {"a": 3.616, "c": 13.174}, "sites": [["Hf", "4f", "1/3", "2/3", 0.098], ["N", "4f", "1/3", "2/3", 0.5662], ["Se", "2b", 0, 0, 0.25]]}}, "values": {"formation_energy_eV_per_atom": -1.895, "energy_above_hull_meV_per_atom": 0, "cohesive_energy_eV_per_atom": 6.86, "band_gap_eV": 0.95, "gap_is_direct": false, "least_direct_gap_eV": 2.2, "density_g_per_cm3": 10.32, "volume_Å3_per_atom": 14.93, "magnetic_order": "none", "formation_energy_with_spin_orbit_eV_per_atom": -1.889, "band_gap_with_spin_orbit_eV": 0.91, "least_direct_gap_with_spin_orbit_eV": 2.17, "dimensions_of_bonding": 3, "is_polar": false, "nearest_neighbours_Å": {"Hf–N": 2.13, "Hf–Se": 2.89}, "neighbours": {"Hf": "4 N (3 at 2.13 and 1 at 2.16 Å) and 3 Se at 2.89 Å", "N": "4 Hf (3 at 2.13 and 1 at 2.16 Å)", "Se": "6 Hf at 2.89 Å"}, "shortest_distances_of_other_pairs_Å": {"Hf–Hf": 3.32}, "lowest_mixture_of_other_formulas": [{"formula": "Hf3N4", "space_group": "Pnma", "share_of_atoms": 0.7, "formation_energy_eV_per_atom": -1.873, "structure_is_from": "the Materials Project"}, {"formula": "HfSe2", "space_group": "P-3m1", "share_of_atoms": 0.3, "formation_energy_eV_per_atom": -1.554, "structure_is_from": "the Materials Project"}], "energy_above_that_mixture_meV_per_atom": -117}, "notes_on_the_results": {"notes": ["Through its 4 N and 3 Se, Hf shares a face with 1 Hf, edges with 9 Hf, and corners with 6 Hf.", "An estimate puts this formula's other structure higher. It rests on a stored DFT result in VASP's r²SCAN+rVV10, shifted by a fit to the scale of our DFT code's r²SCAN. Only the shift depends on a structure that a learned potential relaxed. The nearest is in space group P-3m1, and is estimated to lie about 15 meV per atom higher.", "The relaxed crystal is itself among the listed phases, one built by analogy with a form of Zr₂N₂Se.", "No moments survive from a start with parallel spins.", "The band gap is indirect, from Γ to K. The least direct gap lies at K.", "At its size, the gap in r²SCAN is typically 20 to 40% too narrow, by our tests, and can be under half the real one."]}, "run_times": {"relaxation_and_ground_state": ["The learned potential PET-MAD, first guess at the structure, which DFT may not use (10 atoms): 12 s on 4 vCPUs (AMD EPYC).", "Our DFT code, r²SCAN single point, 3 runs (10 atoms): from 9 s (72 k-points) to 12 s (300 k-points) on 4 vCPUs (AMD EPYC), summing to 32 s.", "Our DFT code, r²SCAN relaxation (10 atoms, 98 k-points, 5 steps): 16 s on 4 vCPUs (AMD EPYC).", "Our DFT code, r²SCAN single point with band energies, 2 runs (10 atoms, 98 k-points): 9 s (bands at 6 k-points) and 14 s (bands at 58 k-points) on 4 vCPUs (AMD EPYC).", "Our DFT code, r²SCAN+SOC single point with band energies (10 atoms, 72 k-points, bands at 10 k-points): 23 s on 4 vCPUs (AMD EPYC).", "Together these used 7.1 vCPU-minutes."]}}